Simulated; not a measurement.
{"formula": "Au2SnBi", "space_group": "Pm", "property": "Bader charges", "method": {"name": "r²SCAN, with Bader's analysis of the density", "program": "our DFT code", "known_error": "In our tests on over 100 crystals, our DFT code's and VASP's mean charges of an element differed by 0.01 e in the median, and by about 0.3 e at most, in perchlorates, where our DFT code's match a calculation with all the electrons."}, "notes": ["A Bader charge is not an oxidation state: in a salt it's usually smaller, and in an alloy it also counts how the atoms share the space.", "Our own script averages the atoms' charges, and gives any maximum of the density on a bond between two like atoms of a non-metal or metalloid to those atoms.", "Electrons between the atoms, as in an electride, count as an atom's unless the density has a maximum there.", "The values leave out spin–orbit coupling."], "structure": {"cell": {"a": 4.227, "b": 4.009, "c": 5.742, "beta": 105.98}, "sites": [["Au", "1a", 0, 0, 0], ["Au", "1b", 0.3028, 0.5, 0.3813], ["Sn", "1a", 0.8305, 0, 0.4778], ["Bi", "1b", 0.4702, 0.5, 0.9013]], "relaxed_in": "r²SCAN", "starting_structure": "a calculated one, made by putting other elements into a structure from the Materials Project or the Crystallography Open Database and relaxing it with the learned potential PET-OMat"}, "values": {"mean_charges_e": {"Au": -0.63, "Sn": 0.66, "Bi": 0.6}, "mean_basin_volumes_Å3": {"Au": 23.7, "Sn": 22.0, "Bi": 24.1}}, "ground_state": {"method": "r²SCAN", "program": "our DFT code", "energy_above_hull_meV_per_atom": 44, "magnetic_order": "none"}, "notes_on_the_results": {"notes": ["The remaining notes are on the crystal's structure and ground state.", "The crystal's relaxation began in space group Cm with 8 atoms in the primitive cell, and ended within 0.03 Å of the higher symmetry of space group Pm.", "Another structure of this formula, one from Alexandria in space group Pmmn, lies 44 meV per atom below the crystal."]}, "run_times": {"this_property": ["Our DFT code, r²SCAN single point with Bader charges (4 atoms, 2,244 k-points): 30 s on 16 vCPUs (AMD EPYC)."]}}